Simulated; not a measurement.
{"formula": "Rb3Bi2InS6", "space_group": "C2/m", "property": "Bader charges", "method": {"name": "r²SCAN+rVV10, with Bader's analysis of the density", "program": "our DFT code", "known_error": "In our tests on over 100 crystals, our DFT code's and VASP's mean charges of an element differed by 0.01 e in the median, and by about 0.3 e at most, in perchlorates, where our DFT code's match a calculation with all the electrons."}, "notes": ["A Bader charge is not an oxidation state: in a salt it's usually smaller, and in an alloy it also counts how the atoms share the space.", "Our own script averages the atoms' charges, and gives any maximum of the density on a bond between two like atoms of a non-metal or metalloid to those atoms.", "The values leave out spin–orbit coupling.", "The remaining notes are on the crystal's structure and ground state.", "Without spin–orbit coupling, the gap in r²SCAN+rVV10 of a compound of Pb, Bi or Po can be far wider than the real one, as it is in PbTe and Bi₂Te₃.", "With spin–orbit coupling a gap in r²SCAN+rVV10 is usually too narrow, so it needn't be nearer the real one than the gap without."], "values": {"mean_charges_e": {"Rb": 0.79, "Bi": 1.37, "In": 1.45, "S": -1.1}, "mean_basin_volumes_Å3": {"Rb": 27.3, "Bi": 22.3, "In": 15.8, "S": 30.9}}, "structure": {"cell": {"a": 7.048, "b": 12.198, "c": 7.975, "beta": 107.18}, "sites": [["Rb", "2a", 0, 0, 0], ["Rb", "4g", 0, 0.3276, 0], ["Bi", "4h", 0, 0.166, 0.5], ["In", "2d", 0, 0.5, 0.5], ["S", "4i", 0.2503, 0, 0.6988], ["S", "8j", 0.2232, 0.342, 0.696]], "relaxed_in": "r²SCAN+rVV10", "starting_structure": "a calculated one from the Alexandria database"}, "ground_state": {"method": "r²SCAN+rVV10", "program": "our DFT code", "energy_above_hull_meV_per_atom": 26, "magnetic_order": "none"}, "run_times": {"this_property": ["Our DFT code, r²SCAN+rVV10 single point with Bader charges (12 atoms, 108 k-points): 12 s on 16 vCPUs (Intel Xeon)."]}}